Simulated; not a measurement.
{"formula": "Na2Mg2FeH8", "space_group": "Pbam", "property": "Seebeck coefficient against doping and temperature", "of": {"carriers": "holes"}, "method": {"name": "Boltzmann equation at a constant relaxation time, on HSE06's bands with spin–orbit coupling, as our own script fitted them to its levels and r²SCAN's", "program": "The DFT code and BoltzTraP2 26.3.1", "known_error": "In our only tests with gaps over 1 eV in r²SCAN, on three oxides and TiCoSb, whose gaps reach 2.2 eV, it fell short of all 14 measured coefficients, typically by a third. Our checks add no k-points between the lines that a note describes, so a value can occasionally be off by several times what they show, above all where many bands cross near an edge, as in a supercell."}, "notes": ["Each mass is that of one parabolic band with as many holes and the same conductivity or Seebeck coefficient.", "The values without an axis are for grains of all orientations side by side.", "While one sign of carrier conducts, the coefficient depends on how the relaxation time changes with energy, and not on its length. The second set of values has scattering in proportion to the density of states, which in doped crystals missed measurements by more, nearly always falling short, and sometimes had the wrong sign.", "Doping only moves the Fermi level in the static crystal's bands, which is crude at 10²¹ per cm³. Phonon drag and polarons are left out, and whether the crystal can be so doped or so heated isn't calculated.", "The remaining notes are on the crystal's structure and ground state.", "The gap in r²SCAN is typically 20 to 30% too narrow, by our tests."], "caution": "Some of these results are doubtful; see the notes after them.", "structure": {"cell": {"a": 5.243, "b": 10.894, "c": 4.435}, "sites": [["Na", "4g", 0.0007, 0.3598, 0], ["Mg", "4h", 0.0371, 0.129, 0.5], ["Fe", "2a", 0, 0, 0], ["H", "4g", 0.0336, 0.1454, 0], ["H", "4h", 0.1449, 0.7191, 0.5], ["H", "8i", 0.216, 0.9882, 0.2436]], "relaxed_in": "r²SCAN", "starting_structure": "a calculated one from the Materials Cloud three-dimensional crystals database, as copied in the data set Massive Atomic Diversity"}, "values": {"net_doping_per_cm3": [1e+18, 1e+19, 1e+20, 1e+21], "seebeck_coefficient_microvolt_per_K": {"300 K": [735, 537, 340, 154], "600 K": [824, 626, 428, 233], "900 K": [881, 682, 484, 289]}, "seebeck_coefficient_with_scattering_by_density_of_states_microvolt_per_K": {"300 K": [678, 479, 282, 92], "600 K": [777, 579, 381, 187], "900 K": [850, 652, 454, 262]}, "seebeck_coefficient_by_axis_microvolt_per_K": {"a": {"300 K": [754, 556, 358, 170], "600 K": [830, 632, 434, 237], "900 K": [879, 681, 482, 286]}, "b": {"300 K": [727, 529, 332, 146], "600 K": [801, 603, 404, 206], "900 K": [845, 647, 448, 251]}, "c": {"300 K": [735, 537, 340, 153], "600 K": [844, 646, 448, 257], "900 K": [910, 712, 514, 319]}}, "conductivity_over_relaxation_time_1e18_per_ohm_m_s": {"300 K": [0.0029, 0.029, 0.28, 2.3], "600 K": [0.0013, 0.013, 0.13, 1.2], "900 K": [0.0009, 0.009, 0.09, 0.85]}, "conductivity_over_relaxation_time_by_axis_1e18_per_ohm_m_s": {"a": {"300 K": [0.0018, 0.018, 0.17, 1.5], "600 K": [0.0009, 0.0089, 0.089, 0.82], "900 K": [0.00062, 0.0062, 0.061, 0.58]}, "b": {"300 K": [0.0038, 0.038, 0.37, 3.0], "600 K": [0.0016, 0.016, 0.15, 1.4], "900 K": [0.00093, 0.0093, 0.092, 0.85]}, "c": {"300 K": [0.0031, 0.031, 0.3, 2.5], "600 K": [0.0015, 0.015, 0.15, 1.4], "900 K": [0.0012, 0.012, 0.12, 1.1]}}, "fermi_level_below_the_valence_band_top_eV": {"300 K": [-0.17, -0.11, -0.05, 0.02], "600 K": [-0.4, -0.28, -0.17, -0.04], "900 K": [-0.66, -0.48, -0.3, -0.12]}, "conductivity_mass_in_electron_masses": {"300 K": [9.8, 9.8, 10, 12], "600 K": [21, 21, 22, 24], "900 K": [31, 31, 31, 33]}, "seebeck_mass_in_electron_masses": {"300 K": [6.5, 6.5, 6.5, 6.3], "600 K": [6.5, 6.5, 6.5, 6.3], "900 K": [6.7, 6.7, 6.7, 6.7]}, "highest_power_factor_over_relaxation_time_1e10_W_per_m_K2_s": {"300 K": 5.7, "600 K": 6.4, "900 K": 7.1}, "doping_at_that_power_factor_per_cm3": {"300 K": 7e+20, "600 K": 1e+21, "900 K": 1e+21}, "seebeck_coefficient_at_that_power_factor_microvolt_per_K": {"300 K": 183, "600 K": 233, "900 K": 289}, "gap_of_these_bands_eV": 4.03}, "ground_state": {"method": "r²SCAN", "program": "dft", "energy_above_hull_meV_per_atom": 0, "magnetic_order": "none"}, "notes_on_the_results": {"notes": ["The holes are so heavy that they may hop rather than move in bands, which the calculation assumes.", "The bands are r²SCAN's, corrected by a fit to HSE06's own levels at 38 k-points. Near the edges the fit misses a point that is left out of it by about 8 meV, on average.", "The bands have a gap of 4.03 eV, against a gap of 2.35 eV in r²SCAN with spin–orbit coupling.", "Within 0.3 eV of their top, the valence bands have maxima at Γ (one valley), at the zone-boundary point k = (0.5, 0.5, 0.5) (one valley, shared by 2 bands, 0.09 eV lower), at a point near k = (0.28, 0, 0.5) (2 valleys, 0.17 eV lower) and at a point near k = (0.21, 0.5, 0.5) (one valley, 0.19 eV lower). Here k is in the reciprocal axes of the conventional cell. Valleys with a barrier of under 15 meV between them count as one. Where two bands cross, the interpolation can make the crossing look like a valley.", "The sums count the calculated bands' states within 1.2 eV of the band edges, with BoltzTraP2's limit on the Fermi function's argument (fd._FD_XMAX) set to 60. For the second set, our script finds the mean squared velocity at each energy in bins of 0.005 meV, on up to eight randomly shifted k-meshes.", "BoltzTraP2 interpolated the bands from 358 k-points that symmetry leaves distinct, and misses further points near the edges by about 1 meV. The crystal's lattice planes lie up to 10.9 Å apart, so each k-point near a band edge was put on a line of 12 across the zone, at right angles to those planes. As a check, the sums were repeated with lines of half as many, and with a Fourier series that is smoother from one line to the next, each time with other random shifts. That changes the given tables of Seebeck coefficients and conductivities by 4% or less, with a coefficient's size taken as at least 86 μV/K and at most 500.", "The highest power factor is sought among the dopings of 10¹⁷ to 10²¹ per cm³ that give the coefficient the carriers' own sign, and leave the Fermi level within 0.5 eV of the gap. At 600 and 900 K it is still rising at one of those limits."]}, "run_times": {"this_property": ["r²SCAN+SOC single point with band energies, 6 runs (26 atoms, 48 k-points): from 15 s (bands at 16 k-points) to 46 s (bands at 114 k-points) on 16 vCPUs (Intel Xeon), summing to 2.6 min.", "Gaussian-process model of a hybrid's correction to the bands, 3 runs: 1 to 2 s each on 4 vCPUs (AMD EPYC), summing to 4 s.", "HSE06+SOC single point with band energies, 2 runs (26 atoms, 18 k-points, light settings): 2.6 min (bands at 12 k-points) and 3.5 min (bands at 18 k-points) on 16 vCPUs (Intel Xeon).", "r²SCAN+SOC single point with band energies, 2 runs (26 atoms, 48 k-points): 48 s (bands at 100 k-points) and 57 s (bands at 101 k-points) on 16 vCPUs (Intel Xeon).", "BoltzTraP2, band interpolation and Boltzmann transport, 3 runs (26 atoms, 10 bands): from 16 s (358 irreducible k-points) to 17 s (237 irreducible k-points) on 4 vCPUs (AMD EPYC), summing to 49 s.", "BoltzTraP2, band interpolation and search for valleys (26 atoms, 10 bands, 163 irreducible k-points): 4 s on 4 vCPUs (AMD EPYC).", "Together these used 2.8 vCPU-hours."]}}